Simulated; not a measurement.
{"formula": "YVRu2", "space_group": "P4/mmm", "property": "Mössbauer parameters", "of": {"nucleus": "99Ru"}, "method": {"name": "r²SCAN", "program": "dft", "known_error": "In our tests its isomer shifts missed 11 measured ones by 0.06 mm/s on average, of a range of 1.9."}, "notes": ["The parameters are for atoms at rest. Velocities are for the γ ray of 89.4 keV. The coupling is eQVzz, for the excited level's tabulated quadrupole moment Q of +231 mb (Stone, IAEA, INDC(NDS)-0833, 2021).", "The hyperfine field rests on the calculated magnetic order, leaves out its orbital and dipolar parts, which can be as large, and isn't given as a value. In our tests on two oxides, with parallel spins, it was 0.9 and 2.9 times the measured one.", "The isomer shift is against Ru metal, from the density at the nucleus by a straight line that is fitted to the measured shifts of 11 sites. Four of those are complex ions, which we calculated in salts of our own choice. We haven't compared this nucleus's calculated couplings with measured ones.", "The gradients are those of the magnetic state, whose order, uneven filling of the orbitals or slight distortion can give a site a gradient or an asymmetry that the structure's symmetry forbids."], "caution": "The crystal's structure or ground state is in some doubt; see the notes after the results.", "structure": {"cell": {"a": 3.105, "c": 6.78}, "sites": [["Y", "1a", 0, 0, 0], ["V", "1b", 0, 0, 0.5], ["Ru", "2h", 0.5, 0.5, 0.2949]], "relaxed_in": "r²SCAN", "starting_structure": "a calculated one from the Alexandria database"}, "values": {"sites": {"Ru": {"isomer_shift_mm_per_s": -0.01, "quadrupole_coupling_mm_per_s": 0.2, "Vzz_1e21_V_per_m2": 2.59, "asymmetry": 0, "Vzz_axis": "along c (towards a neighbouring Ru)", "contact_hyperfine_field_T": null}}}, "ground_state": {"method": "r²SCAN", "program": "dft", "energy_above_hull_meV_per_atom": 84, "magnetic_order": "ferromagnetic", "kind_of_order_is_decided_in_this_method": false}, "notes_on_the_results": {"notes": ["At Ru the calculation gives a contact hyperfine field of −1.0 T, counted as positive along the crystal's net spin moment.", "By Löwdin's projections, Ru's d orbitals hold 7.41 electrons, and dxy + dx²−y² − (dxz + dyz)/2 − dz² is −0.08, with z along the axis of Vzz. These counts move charge from anions to cations, so they compare only between sites with like neighbours, and to about 0.03 electron. A positive imbalance makes Vzz more positive, but uneven p orbitals, which aren't counted, often outweigh it.", "The remaining notes are on the crystal's structure and ground state.", "The magnetic order is undecided, since the lowest states are too close to rank with confidence. DFT often gives a metal weak moments that the real one lacks, so this one's may not be real."]}, "run_times": {"this_property": ["r²SCAN single point with electric field gradients, 2 runs (4 atoms, spin-polarised): 35 s (5,776 k-points) and 83 s (15,552 k-points) on 16 vCPUs (AMD EPYC).", "r²SCAN single point (4 atoms, 3,150 k-points, spin-polarised): 2.1 min on 4 vCPUs (Intel Xeon).", "Together these used 40 vCPU-minutes."]}}